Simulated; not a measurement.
{"formula": "Pb2(VO)3(SeO3)5", "space_group": "Pnma", "property": "relaxed structure and ground state", "method": {"name": "revPBE", "program": "dft", "in_general": "The crystal is relaxed with density functional theory in a plane-wave PAW code, using revPBE, a GGA functional, with spin. DFT starts from a learned potential's guess (PET-MAD or PET-OMat) where that lies near the starting structure, and from the starting structure too where the guess goes far. A few collinear magnetic orders are tried wherever a moment survives, and the relaxation keeps the starting symmetry unless such an order lowers it. All this is at 0 K, for perfectly ordered crystals, without zero-point energy, spin–orbit coupling, a Hubbard U or long-range dispersion forces.", "caveats": ["Spin–orbit coupling, which is left out, may narrow or close this gap. In our tests on 186 insulators with lead, pooled over methods from PBE and r²SCAN to hybrids and G₀W₀, it took 0.3 eV off the gap in the median, and up to 1.4."]}, "structure": {"cell": {"a": 18.393, "b": 11.018, "c": 9.293}, "sites": [["Pb", "4c", 0.1996, 0.25, 0.1801], ["Pb", "4c", 0.3003, 0.25, 0.6222], ["V", "4c", 0.4869, 0.25, 0.5237], ["V", "8d", 0.1527, 0.508, 0.4651], ["Se", "4c", 0.0694, 0.25, 0.5988], ["Se", "8d", 0.0455, 0.0218, 0.1779], ["Se", "8d", 0.1993, 0.5057, 0.8057], ["O", "4c", 0.0489, 0.25, 0.7745], ["O", "4c", 0.442, 0.25, 0.375], ["O", "8d", 0.0595, 0.1138, 0.029], ["O", "8d", 0.0865, 0.601, 0.4779], ["O", "8d", 0.0809, 0.6175, 0.1205], ["O", "8d", 0.1161, 0.0804, 0.2835], ["O", "8d", 0.1337, 0.1308, 0.5935], ["O", "8d", 0.2181, 0.5577, 0.6306], ["O", "8d", 0.2426, 0.6238, 0.8944], ["O", "8d", 0.2313, 0.6001, 0.3364]], "relaxed_in": "revPBE", "starting_structure": "a measured one from the Crystallography Open Database", "before_relaxation": {"space_group": "Pnma", "cell": {"a": 17.013, "b": 10.71, "c": 9.059}, "sites": [["Pb", "4c", 0.1918, 0.25, 0.1327], ["Pb", "4c", 0.2823, 0.25, 0.644], ["V", "4c", 0.4787, 0.25, 0.5202], ["V", "8d", 0.1573, 0.5075, 0.4729], ["Se", "4c", 0.0622, 0.25, 0.6052], ["Se", "8d", 0.0455, 0.0188, 0.1835], ["Se", "8d", 0.1869, 0.519, 0.8268], ["O", "4c", 0.0421, 0.25, 0.7823], ["O", "4c", 0.4294, 0.25, 0.3704], ["O", "8d", 0.058, 0.1164, 0.0352], ["O", "8d", 0.0869, 0.605, 0.4687], ["O", "8d", 0.0887, 0.6137, 0.1181], ["O", "8d", 0.1191, 0.0821, 0.2867], ["O", "8d", 0.1292, 0.1309, 0.6037], ["O", "8d", 0.2156, 0.5633, 0.6531], ["O", "8d", 0.2422, 0.6227, 0.9207], ["O", "8d", 0.2488, 0.6019, 0.3646]]}}, "values": {"volume_Å3_per_atom": 16.81, "density_g_per_cm3": 4.41, "formation_energy_eV_per_atom": -1.236, "band_gap_eV": 1.23, "least_direct_gap_eV": 1.23, "magnetic_order": "antiferromagnetic", "net_spin_moment_μB_per_formula_unit": 0.0, "largest_atomic_spin_moment_μB": 0.67}, "measured": ["The calculation began from the structure of COD 4315914 (Li et al., Inorganic Chemistry, 2010, doi:10.1021/ic100462r)."], "notes_on_the_results": {"notes": ["Relaxed Pb₂(VO)₃(SeO₃)₅: space group Pnma, 112 atoms in the primitive cell, 16.81 Å³ per atom, 4.41 g/cm³", "Neighbours: Pb1 and Pb2 have 6 O at 2.60 to 2.65 Å. V1 has 6 O (1 at 1.61 and 5 at 2.07 to 2.19 Å) [VO₆ octahedron, uneven bonds, angles 82 to 97°]. V2 has 6 O (1 at 1.60, 4 at 1.97 to 2.13 and 1 at 2.50 Å) [VO₆ octahedron, uneven bonds, angles 67 to 109°]. Se1, Se2 and Se3 have 3 O at 1.68 to 1.77 Å [SeO₃ trigonal pyramid]. O1, O3 and O7 have 1 Se at 1.68 to 1.77 Å and 1 V at 1.97 to 2.19 Å (Se–O–V 121 to 162°). O2 and O4 have 1 V at 1.60 to 1.61 Å. O5, O6, O8 and O10 have 1 Se at 1.75 to 1.76 Å, 1 V at 2.03 to 2.13 Å (Se–O–V 106 to 122°) and 1 Pb at 2.60 to 2.65 Å. O9 has 1 Se at 1.73 Å, 1 V at 2.50 Å and 2 Pb at 2.65 Å. The shortest Pb–V distance is 3.55 Å.", "DFT ends in this structure from a learned potential's guess, which lay near the starting structure.", "Formation energy: −1.236 eV per atom, from fcc Pb (space group Fm-3m), bcc V (space group Im-3m), trigonal Se (space group P3_121) and O₂ molecules.", "Magnetism: undecided, since the lowest states are too close to rank with confidence. One has a net moment of 1.0 μB per formula unit, and the results here are for another, which is antiferromagnetic, with no net moment. Spins are parallel out to 5.33 Å, and opposed in all of the V1–V2 pairs at 5.53 Å and in all of the V1–V1 pairs at 5.55 Å. The moments within atomic spheres, whose radii are about 0.4 of each atom's shortest bond and so grow with it, are V1 ±0.67, V2 ±0.65, O2 ±0.09, O4 ±0.08 μB. A doubled cell would be over our limit of 160 atoms, so spins that are one cell apart were parallel in every start.", "This is the lowest state found from 55 collinear starts. On the structure relaxed from parallel spins, rougher runs with fewer k-points give the states these energies in meV per V, by the share of pairs that are opposed: this order (none of V2–V2 at 5.33 Å, all of V1–V2 at 5.53 Å, all of V2–V2 at 5.66 Å and none at 5.68 Å), −1.3; half of V2–V2 at 5.33 Å, 3/4 of V1–V2 at 5.53 Å, half of V2–V2 at 5.66 Å and half at 5.68 Å, −1.3; all of V2–V2 at 5.33 Å, half of V1–V2 at 5.53 Å, all of V2–V2 at 5.66 Å and all at 5.68 Å, −1.3; parallel, 0. With each relaxed and with the full k-points, this state lies 1.4 meV per V below parallel spins. In the rougher runs, an opposed order at −1.3 meV per V has a gap in revPBE that is 0.15 eV wider than parallel spins'. The list leaves out further states, from −1.3 up.", "Band gap (revPBE): 1.23 eV, direct, at the zone-boundary point k = (0, 0.5, 0). The valence bands are as high at the zone-boundary point k = (0, 0.5, 0.5), to within 0.01 eV. Spin–orbit coupling, which is left out, may narrow or close this gap. In our tests on 186 insulators with lead, pooled over methods from PBE and r²SCAN to hybrids and G₀W₀, it took 0.3 eV off the gap in the median, and up to 1.4. Here k is in the reciprocal axes of the conventional cell."]}, "run_times": {"this_calculation": ["The learned potential PET-OMat, first guess at the structure, which DFT may not use (112 atoms): 21 s on 4 vCPUs (AMD EPYC).", "revPBE single point, 55 runs (112 atoms, spin-polarised): from 34 s (4 k-points, light settings) to 14 min (18 k-points, light settings) on 16 vCPUs (Intel Xeon), summing to 82 min.", "revPBE single point (112 atoms, 4 k-points, light settings): 51 s on 4 vCPUs (Intel Xeon).", "revPBE relaxation, 7 runs (112 atoms, spin-polarised): from 3.6 min (24 k-points, 3 steps) to 24 min (8 k-points, 10 steps) on 16 vCPUs, summing to 72 min.", "revPBE single point with band energies, 2 runs (112 atoms, 24 k-points, spin-polarised): 8.6 min (bands at 32 k-points) and 19 min (bands at 35 k-points) on 16 vCPUs (Intel Xeon).", "Together these used 49 vCPU-hours."]}}